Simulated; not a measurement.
{"title": "The residual resistivity of Ta (bcc) with Re on sites of Ta, 12.0 for each 100 of all its sites", "composition, at.%": {"Ta": 88.0, "Re": 12.0}, "the perfect crystal": "Ta (bcc), Im-3m (229)", "series": ["The residual resistivity of Ta (bcc) with Re on sites of Ta", "The residual resistivity of Ta (bcc) with defects, about 12 for each 100 of all the crystal's sites", "The residual resistivity of metals with Re on sites of the host, about 12 for each 100 of all the crystal's sites"], "method": "The Kubo–Greenwood formula, summed by our own script on the levels and velocities of plane-wave PAW DFT in VASP 6.6.1, in r²SCAN, PBEsol and LDA, all on structures that PBEsol relaxed at 400 eV on 2×2×2 k-points. Each method has one self-consistent run on each cell, on 8 other inequivalent k-points, at 400 eV, with a Gaussian smearing of 0.1 eV and the PBE PAW datasets Ta and Re. The runs have no spin, and no moments were tried. A periodic cell conducts perfectly by itself, so each one's conductivity, as a mean over directions, was summed with an added scattering rate η of 0.1 to 0.5 eV (a Lorentzian's half width), and fitted to 1/(ρ + aη) + cη. The result is the cells' mean ρ, and the extrapolation is our own. The atoms are at rest, so it leaves out phonons, as well as grain boundaries, surfaces, spin–orbit coupling and localisation beyond the cell.", "structures found by": "Three supercells of different shapes each had 200 Ta sites. In each, 24 random Ta atoms were replaced by Re. Each cell was shaken and relaxed on the learned potential PET-MAD, and PBEsol then relaxed its atoms and its cell. The disorder is frozen in, and wasn't annealed. We didn't calculate whether the crystal would hold so much, or would hold it in this form, so a real film may instead have other defects, clusters or a second phase.", "our tests": "We compared about 680 of our results with about 3 defects for each 100 sites, in PBEsol, with the dilute limit by another method and program, which they needn't match exactly. In hosts with ample carriers, about 530 defects with no spin gave a median of 0.99 times that limit, with four fifths between 0.78 and 1.22 times, and all between 0.3 and 2.5. Another 70 weak scatterers, whose limit is under 5 µΩ·cm, gave 0.8 to 2.3 times, and 34 that were run with spin 0.2 to 1.9. In semimetals and other hosts with few carriers, 46 gave 0.1 to 3.3 times. That leaves out the cases that we call unresolved and ten whose guests lay in another place, and no larger amount was compared. The functionals share these errors, so their spread is no bound on them.", "lab check": "This method narrowly passed its lab check on crystals. r²SCAN (or PBEsol, for three with moments) was off by a factor of 1.32 on average, where our limit for passing is 1.35, against the measured residual resistivities of 21 crystals with 2 to 26% of vacancies or solutes. It gave 0.6 to 1.3 times the measured value, but 3.5 times for one nitride whose perfect crystal is unstable. It put in the right order all ten pairs that differ only in amount, and whose measured values differ by over 20%. None had interstitials or exchanged atoms, and none was of NiAl, TiN, Ru, Mo, Rh or Ir.", "results": {"r²SCAN": {"the residual resistivity, in µΩ·cm": 11.6, "the same from each cell alone, µΩ·cm": [10.6, 12.8, 11.3], "the same from η of 0.2 to 0.6 eV, µΩ·cm": 12.6, "the same for the perfect crystal, which should give zero, µΩ·cm": 0.0, "states at the Fermi level, per eV and atom": 0.97, "the perfect crystal's states there": 1.2}, "PBEsol": {"the residual resistivity, in µΩ·cm": 10.7, "the same from each cell alone, µΩ·cm": [10.1, 11.7, 10.5], "the same from η of 0.2 to 0.6 eV, µΩ·cm": 11.6, "the same for the perfect crystal, which should give zero, µΩ·cm": 0.0, "states at the Fermi level, per eV and atom": 1.0, "the perfect crystal's states there": 1.3}, "LDA": {"the residual resistivity, in µΩ·cm": 10.6, "the same from each cell alone, µΩ·cm": [10.1, 11.3, 10.4], "the same from η of 0.2 to 0.6 eV, µΩ·cm": 11.5, "the same for the perfect crystal, which should give zero, µΩ·cm": 0.0, "states at the Fermi level, per eV and atom": 0.99, "the perfect crystal's states there": 1.3}}, "the methods' range, as % of their mean": 9, "the resistivity over the number of defects for each 100 of all the sites, µΩ·cm": {"r²SCAN": 0.97, "PBEsol": 0.89, "LDA": 0.88}, "each element's rough share of the states at the Fermi level within the atoms' spheres, in r²SCAN, %": {"Ta": 94, "Re": 6}, "the relaxed cells, in PBEsol": {"density, g/cm³": 17.7, "the perfect crystal's density, g/cm³": 17.1, "swelling over the perfect crystal with as many sites, % by volume (unsure by 0.5 points or more)": -2.7, "the largest principal strain of any cell against the perfect crystal, at equal volumes, % (unsure by up to 2 points)": 0.3, "rms move of the atoms from their sites, Å": 0.05, "shortest and typical distance from an atom of the first element to the nearest of the second, Å": {"Re–Re": [2.76, 3.01], "Re–Ta": [2.71, 2.74], "Ta–Ta": [2.74, 2.79]}}, "the first cell": {"vectors, Å": [[-3.241, -6.481, -12.954], [3.25, -12.984, 6.485], [-14.605, -1.619, 4.862]], "atoms, Å": [["Ta", -9.72, -19.47, -3.21], ["Ta", -8.19, -17.81, -4.89], ["Ta", -6.45, -16.19, -6.51], ["Ta", -6.5, -19.46, -3.23], ["Ta", -4.85, -17.83, -4.88], ["Ta", -3.21, -16.17, -6.53], ["Ta", -1.61, -17.84, -4.86], ["Ta", -14.6, -14.61, -4.87], ["Ta", -14.58, -17.86, -1.63], ["Ta", -13.01, -16.17, -3.21], ["Ta", -11.37, -14.63, -4.88], ["Ta", -9.74, -12.99, -6.45], ["Ta", -8.17, -11.37, -8.1], ["Ta", -6.49, -9.76, -9.72], ["Ta", -4.84, -8.12, -11.32], ["Ta", -11.4, -17.85, -1.64], ["Ta", -8.18, -14.65, -4.87], ["Ta", -6.47, -13.01, -6.5], ["Ta", -4.83, -11.34, -8.1], ["Ta", -3.2, -9.72, -9.69], ["Ta", -8.16, -17.8, -1.65], ["Ta", -6.48, -16.22, -3.26], ["Ta", -4.84, -14.6, -4.86], ["Ta", -3.23, -13.02, -6.52], ["Ta", -1.56, -11.38, -8.06], ["Ta", -4.85, -17.84, -1.61], ["Ta", -3.2, -16.2, -3.24], ["Ta", -1.54, -14.55, -4.85], ["Ta", 0.04, -16.27, -3.27], ["Ta", -16.22, -9.76, -6.5], ["Ta", -14.65, -8.05, -8.1], ["Ta", -14.6, -11.36, -4.85], ["Ta", -13.02, -9.71, -6.48], ["Ta", -11.34, -8.13, -8.07], ["Ta", -13.01, -12.99, -3.18], ["Ta", -11.39, -11.37, -4.9], ["Ta", -8.15, -8.15, -8.06], ["Ta", -6.48, -6.49, -9.72], ["Ta", -13.02, -16.16, 0.0], ["Ta", -11.34, -14.62, -1.64], ["Ta", -9.77, -12.96, -3.24], ["Ta", -8.15, -11.35, -4.89], ["Ta", -6.46, -9.75, -6.48], ["Ta", -4.87, -8.11, -8.1], ["Ta", -3.18, -6.49, -9.73], ["Ta", -11.4, -17.88, 1.6], ["Ta", -9.75, -16.23, 0.03], ["Ta", -8.15, -14.63, -1.66], ["Ta", -6.5, -12.98, -3.26], ["Ta", -4.83, -11.35, -4.87], ["Ta", -3.17, -9.71, -6.5], ["Ta", -8.1, -17.81, 1.67], ["Ta", -6.49, -16.21, -0.01], ["Ta", -4.86, -14.6, -1.61], ["Ta", -3.24, -12.98, -3.25], ["Ta", -1.54, -11.38, -4.86], ["Ta", -3.22, -16.21, 0.02], ["Ta", -1.55, -14.55, -1.61], ["Ta", 0.02, -16.24, 0.02], ["Ta", -14.66, -8.11, -4.87], ["Ta", -12.97, -6.47, -6.47], ["Ta", -14.59, -11.28, -1.59], ["Ta", -13.0, -9.71, -3.22], ["Ta", -11.36, -8.14, -4.87], ["Ta", -9.75, -6.46, -6.48], ["Ta", -13.01, -13.01, 0.03], ["Ta", -11.41, -11.33, -1.57], ["Ta", -9.76, -9.74, -3.21], ["Ta", -8.15, -8.15, -4.89], ["Ta", -6.49, -6.48, -6.46], ["Ta", -4.84, -4.87, -8.1], ["Ta", -13.02, -16.17, 3.23], ["Ta", -11.35, -14.59, 1.63], ["Ta", -9.75, -12.98, 0.02], ["Ta", -8.13, -11.36, -1.61], ["Ta", -6.49, -9.73, -3.24], ["Ta", -4.81, -8.09, -4.83], ["Ta", -3.2, -6.52, -6.52], ["Ta", -9.76, -16.21, 3.27], ["Ta", -8.08, -14.62, 1.67], ["Ta", -6.49, -12.98, 0.01], ["Ta", -4.85, -11.35, -1.62], ["Ta", -3.21, -9.75, -3.24], ["Ta", -1.6, -8.05, -4.84], ["Ta", -4.86, -14.59, 1.69], ["Ta", -3.25, -12.98, -0.01], ["Ta", -1.55, -11.38, -1.62], ["Ta", -14.55, -11.28, 1.63], ["Ta", -1.61, -14.54, 1.63], ["Ta", 1.62, -14.56, 1.58], ["Ta", -16.19, -6.5, -3.19], ["Ta", -13.02, -6.51, -3.2], ["Ta", -11.4, -8.14, -1.57], ["Ta", -9.76, -6.52, -3.23], ["Ta", -8.14, -4.82, -4.83], ["Ta", -12.99, -12.99, 3.27], ["Ta", -11.41, -11.31, 1.63], ["Ta", -9.72, -9.72, 0.04], ["Ta", -8.11, -8.11, -1.61], ["Ta", -6.51, -6.49, -3.25], ["Ta", -4.81, -4.88, -4.82], ["Ta", -11.34, -14.6, 4.88], ["Ta", -9.77, -12.94, 3.28], ["Ta", -8.12, -11.35, 1.65], ["Ta", -6.48, -9.72, 0.02], ["Ta", -4.81, -8.06, -1.61], ["Ta", -1.6, -4.91, -4.84], ["Ta", -9.72, -16.2, 6.51], ["Ta", -8.05, -14.59, 4.89], ["Ta", -6.5, -12.95, 3.24], ["Ta", -4.82, -11.37, 1.67], ["Ta", -3.24, -9.76, 0.01], ["Ta", -1.66, -8.07, -1.63], ["Ta", -4.89, -14.57, 4.85], ["Ta", -1.6, -11.39, 1.62], ["Ta", 0.02, -9.69, -0.04], ["Ta", -1.67, -14.57, 4.83], ["Ta", 0.06, -12.99, 3.28], ["Ta", -12.98, -12.96, 6.44], ["Ta", -14.61, -4.84, -1.6], ["Ta", -14.54, -8.14, 1.63], ["Ta", -13.0, -6.49, 0.0], ["Ta", -11.35, -4.83, -1.63], ["Ta", -11.37, -8.13, 1.67], ["Ta", -9.75, -6.5, -0.01], ["Ta", -8.14, -4.83, -1.64], ["Ta", -6.46, -3.26, -3.23], ["Ta", -9.74, -9.78, 3.3], ["Ta", -8.12, -8.07, 1.7], ["Ta", -6.51, -6.48, -0.01], ["Ta", -4.81, -4.9, -1.61], ["Ta", -3.2, -3.19, -3.21], ["Ta", -11.35, -14.58, 8.16], ["Ta", -9.78, -12.94, 6.46], ["Ta", -8.06, -11.35, 4.93], ["Ta", -6.48, -9.74, 3.24], ["Ta", -4.86, -8.06, 1.63], ["Ta", -1.66, -4.92, -1.62], ["Ta", -8.12, -14.52, 8.11], ["Ta", -4.88, -11.37, 4.89], ["Ta", -3.22, -9.69, 3.27], ["Ta", -1.63, -8.09, 1.57], ["Ta", 0.05, -6.52, -0.03], ["Ta", -3.24, -12.98, 6.5], ["Ta", -1.65, -11.4, 4.82], ["Ta", 0.0, -9.7, 3.26], ["Ta", 0.05, -13.0, 6.46], ["Ta", 1.62, -11.35, 4.85], ["Ta", -14.63, -4.83, 1.65], ["Ta", -13.0, -6.48, 3.25], ["Ta", -11.33, -4.91, 1.66], ["Ta", -9.73, -3.27, 0.05], ["Ta", -12.95, -9.77, 6.46], ["Ta", -11.33, -8.09, 4.84], ["Ta", -8.11, -4.92, 1.68], ["Ta", -6.5, -3.24, -0.01], ["Ta", -11.37, -11.35, 8.17], ["Ta", -9.79, -9.79, 6.47], ["Ta", -8.13, -8.09, 4.89], ["Ta", -4.87, -4.92, 1.62], ["Ta", -3.22, -3.2, -0.03], ["Ta", -8.1, -11.35, 8.12], ["Ta", -4.95, -8.13, 4.87], ["Ta", -3.19, -6.52, 3.3], ["Ta", -1.64, -4.9, 1.59], ["Ta", -0.02, -3.24, -0.03], ["Ta", 0.02, -6.55, 3.28], ["Ta", -12.93, -3.26, 3.24], ["Ta", -12.99, -6.51, 6.49], ["Ta", -11.3, -4.93, 4.88], ["Ta", -9.73, -3.23, 3.26], ["Ta", -8.15, -1.59, 1.59], ["Ta", -8.12, -4.93, 4.87], ["Ta", -6.51, -3.24, 3.22], ["Ta", -4.87, -1.62, 1.61], ["Ta", -11.33, -14.58, 11.32], ["Re", -1.6, -14.59, -8.09], ["Re", -12.98, -13.0, -6.46], ["Re", -12.97, -19.46, 0.0], ["Re", -9.76, -16.22, -3.24], ["Re", -14.6, -14.6, -1.62], ["Re", -9.76, -9.75, -6.48], ["Re", -16.2, -9.72, -3.23], ["Re", 0.02, -12.96, -3.24], ["Re", -6.49, -16.21, 3.26], ["Re", 0.01, -12.96, 0.01], ["Re", -14.6, -8.1, -1.6], ["Re", -12.99, -9.72, 0.01], ["Re", -3.22, -6.48, -3.24], ["Re", -3.24, -12.97, 3.25], ["Re", -12.97, -9.74, 3.25], ["Re", -11.36, -11.35, 4.87], ["Re", -3.24, -6.48, 0.01], ["Re", -6.5, -12.97, 6.5], ["Re", -9.73, -6.51, 3.26], ["Re", -6.49, -6.5, 3.26], ["Re", -1.61, -1.62, -1.63], ["Re", -9.73, -12.96, 9.72], ["Re", -6.52, -9.74, 6.48], ["Re", -1.62, -8.12, 4.84]]}, "run_times": ["relaxations with the learned potential PET-MAD, and not DFT, 4 runs (200 atoms): 26 to 104 s each on 4 vCPUs (AMD EPYC).", "PBEsol relaxation, in VASP, 8 runs (200 atoms): 259 to 3,233 s each on 32 vCPUs (AMD EPYC, Intel Xeon).", "r²SCAN single point with optical matrix elements, in VASP, 6 runs (200 atoms): 3,623 to 11,213 s each on 32 vCPUs (AMD EPYC, Intel Xeon).", "PBEsol single point with optical matrix elements, in VASP, 6 runs (200 atoms): 925 to 4,355 s each on 32 vCPUs (AMD EPYC, Intel Xeon).", "LDA single point with optical matrix elements, in VASP, 6 runs (200 atoms): 1,363 to 4,459 s each on 32 vCPUs (AMD EPYC, Intel Xeon)."]}